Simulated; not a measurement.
{"formula": "Sr3W2O9", "space_group": "C2/c", "property": "point defect", "of": {"defect": "O vacancy", "site": ["O", "8f", 0.158, 0.0075, 0.4061]}, "method": {"name": "HSE06 supercell at one k-point, with the atoms held where r²SCAN left them after a search in PBEsol, and corrected for its size", "program": "VASP 6.6.1, with our DFT code for the band gap and the permittivities, and pydefect 0.10.1 for the correction", "known_error": "Seven anion vacancies' levels were 0.5 eV from measured ones on average."}, "notes": ["Charges from +2 to 0 were calculated, in a supercell of 84 atoms whose images lie 9.7 Å apart. There, at one mean-value k-point, away from Γ, VASP relaxed seven defect structures with PBEsol, and then, with r²SCAN, the best at each charge that the defect held. A relaxation stops, often at its first step in the second functional, once it is predicted to gain under 4 meV more in the first or 8 meV in the second, and that gain is counted. One that runs out of steps may have up to 50 meV left. The size correction (after Kumagai and Oba) uses a static permittivity of 20 to 72 by axis. Of three sites it is on the one that is lowest at a charge of +2, by 0.01 and 0.05 eV in PBEsol. Its other charges were started only there, and on another site its levels may differ. Of the five sites that O has, only three were calculated.", "Only the nearest neighbours are listed, so longer bonds may be left out.", "The remaining notes are on the crystal's structure and ground state.", "The measured crystal that matches it was made under high pressure, and may be only metastable at normal pressure.", "In a wide-gap oxide of Ti, V, Nb, Ta, Mo or W, the gap in r²SCAN is typically 0 to 15% below the measured edge of absorption, by our tests."], "caution": "Some of these results are doubtful; see the notes after them.", "structure": {"cell": {"a": 9.666, "b": 5.585, "c": 13.778, "beta": 103.15}, "sites": [["Sr", "4e", 0, 0.2405, 0.25], ["Sr", "8f", 0.1036, 0.2517, 0.5629], ["W", "8f", 0.1988, 0.259, 0.844], ["O", "4e", 0, 0.7472, 0.25], ["O", "8f", 0.1163, 0.2061, 0.0906], ["O", "8f", 0.1202, 0.4829, 0.9124], ["O", "8f", 0.158, 0.0075, 0.4061], ["O", "8f", 0.2441, 0.4295, 0.2614]], "relaxed_in": "r²SCAN", "starting_structure": "a measured one from the Crystallography Open Database"}, "values": {"host_band_gap_eV": 4.3, "stable_charges": [2, 1, 0], "further_charges_may_be_stable": true, "transition_levels": [{"charges": "+2/+1", "above_valence_band_eV": 3.72, "below_conduction_band_eV": 0.58}, {"charges": "+1/0", "above_valence_band_eV": 3.84, "below_conduction_band_eV": 0.46}]}, "ground_state": {"method": "r²SCAN", "program": "our DFT code", "energy_above_hull_meV_per_atom": 17, "magnetic_order": "none"}, "notes_on_the_results": {"notes": ["VASP then ran HSE06 on four of the defect's structures and on the perfect cell, with the atoms held. Those are the states that were stable in r²SCAN or might become so, and the hybrid hasn't tested any other charge. The valence-band top is the perfect cell's highest level, moved by r²SCAN's step from its k-point to the true top, and the gap of 4.3 eV is HSE06's by our DFT code. These values leave out spin–orbit coupling, which narrows the ground state's gap by 0.07 eV.", "As the Fermi level rises through the gap, the defect's charge goes from +2 to +1, then 0. (+2/+1) lies 3.72 eV above the valence-band top and 0.58 eV below the conduction-band bottom. (+1/0) lies 3.84 eV above the valence-band top and 0.46 eV below the conduction-band bottom. No negative state was found to be stable in the gap.", "Counting from the valence-band top, the study from r²SCAN's energies, in the same gap, has (+2/+1) at 3.42 eV; (+1/0) unsettled at 4.21 eV. That study's energy at a charge of +1 isn't plain r²SCAN's, whose self-interaction tends to spread a carrier. The trapped electron's energy is taken from its orbital, as calculated in the same structure without that carrier.", "At a charge of +2, one O atom nearby moves 1.1 Å, to lie between two empty sites, and then has 2 W at 1.88 to 2.50 Å and 2 Sr at 2.54 to 2.61 Å, while 2 other O atoms move 0.7 Å. At a charge of +1, with one unpaired electron and 77% of the atoms' spin on one W, its nearest W (at first 1.80 Å away) moves about 0.1 Å outwards. At a charge of 0, its nearest W (at first 1.80 Å away) moves about 0.1 Å inwards.", "With self-interaction taken out, the study in r²SCAN traps an electron 0.87 eV from the conduction-band bottom, at a charge of +1. Methods can differ by half an eV or more on such a carrier, even on one structure.", "No run was made at a negative charge, since the search stops where PBEsol shows no level of the defect's own for more electrons, so such a state isn't ruled out.", "The charge +1 is stable by only 0.06 eV, which is within this method's error, so it may not be stable at all. In such a compound of W, HSE06's gap may be too wide as well as too narrow, and the levels' depths err with it."]}, "run_times": {"this_property": ["Our DFT code, r²SCAN single point (28 atoms, 30 k-points): 15 s on 4 vCPUs (Intel Xeon 6975P-C).", "Our DFT code, HSE06 single point with band energies (28 atoms, 15 k-points, bands at 5 k-points): 2.0 min on 16 vCPUs (AMD EPYC).", "Our DFT code, r²SCAN single point with band energies (28 atoms, 54 k-points, bands at 4 k-points): 16 s on 4 vCPUs (AMD EPYC 9R45).", "Our DFT code, r²SCAN DFPT Γ-point phonons, permittivity and Born charges with their ground state (28 atoms, 30 k-points, further k-points of its own for the field's response): 6 s on one H100 GPU.", "Our DFT code, r²SCAN DFPT Γ-point phonons with their ground state (28 atoms, 120 k-points): 3.7 min on 16 vCPUs (Intel Xeon).", "pydefect, finite-size charge corrections, 14 runs: 2 to 6 s each on 4 vCPUs (AMD EPYC), summing to 41 s.", "Its runs, timed or not, include those on the perfect crystal, and the semilocal search for the defect's structures."]}}